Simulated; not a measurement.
{"formula": "MgCdTe2", "space_group": "P-4m2", "property": "point defect", "of": {"defect": "interstitial Cd"}, "method": {"name": "HSE06 supercell at one k-point, with the atoms held where r²SCAN+rVV10 left them after a search in PBEsol, and corrected for its size", "program": "VASP 6.6.1, with our DFT code for the band gap and the permittivities, and pydefect 0.10.1 for the correction", "known_error": "This sort of defect wasn't checked systematically, but donors' levels deeper than 0.1 eV were 0.3 eV from measured ones on average, and anion vacancies' 0.5 eV."}, "notes": ["Charges from +2 to 0 were calculated, in a supercell of 48 atoms whose images lie 12.1 Å apart. There, at one mean-value k-point, away from Γ, VASP relaxed seven defect structures with PBEsol, and then, with r²SCAN+rVV10, the best at each charge that the defect held. A relaxation stops, often at its first step in the second functional, once it is predicted to gain under 4 meV more in the first or 8 meV in the second, and that gain is counted. One that runs out of steps may have up to 50 meV left. The size correction (after Kumagai and Oba) uses a static permittivity of 8.6 to 8.7 by axis.", "Each charge's spin was chosen at a k-point that splits degenerate levels, and in PBEsol unless another came close there, so a higher one may be the true one. Only its likeliest places were calculated, so a lower one may have been missed. Only the nearest neighbours are listed, so longer bonds may be left out.", "The remaining notes are on the crystal's structure and ground state.", "The gap in r²SCAN+rVV10 is typically 20 to 30% too narrow, by our tests.", "With spin–orbit coupling a gap in r²SCAN+rVV10 is usually too narrow, so it needn't be nearer the real one than the gap without."], "caution": "Some of these results are doubtful; see the notes after them.", "structure": {"cell": {"a": 4.589, "c": 6.454}, "sites": [["Mg", "1a", 0, 0, 0], ["Cd", "1c", 0.5, 0.5, 0.5], ["Te", "2g", 0, 0.5, 0.2445]], "relaxed_in": "r²SCAN+rVV10", "starting_structure": "a calculated one from the Materials Project"}, "values": {"host_band_gap_eV": 2.37, "stable_charges": [2, 1, 0], "further_charges_may_be_stable": true, "transition_levels": [{"charges": "+2/+1", "above_valence_band_eV": 1.67, "below_conduction_band_eV": 0.7}, {"charges": "+1/0", "above_valence_band_eV": 1.87, "below_conduction_band_eV": 0.5}]}, "ground_state": {"method": "r²SCAN+rVV10", "program": "our DFT code", "energy_above_hull_meV_per_atom": 3, "magnetic_order": "none"}, "notes_on_the_results": {"notes": ["VASP then ran HSE06 on three of the defect's structures and on the perfect cell, with the atoms held. Those are the states that were stable in r²SCAN or might become so, and the hybrid hasn't tested any other charge. The valence-band top is the perfect cell's highest level, moved by r²SCAN's step from its k-point to the true top, and the gap of 2.4 eV is HSE06's by our DFT code. These values leave out spin–orbit coupling, which narrows the ground state's gap by 0.25 eV.", "As the Fermi level rises through the gap, the defect's charge goes from +2 to +1, then 0. (+2/+1) lies 1.67 eV above the valence-band top and 0.70 eV below the conduction-band bottom. (+1/0) lies 1.87 eV above the valence-band top and 0.50 eV below the conduction-band bottom. No negative state was found to be stable in the gap.", "Counting from the valence-band top, the study from r²SCAN+rVV10's energies, in the same gap, has (+2/+1) at 1.57 eV; (+1/0) at 1.79 eV.", "At a charge of +2, it has 4 Te at 2.83 Å, 4 Mg at 3.33 to 3.36 Å and 2 Cd at 3.34 to 3.38 Å. At a charge of +1, with one unpaired electron and 35% of the atoms' spin on one Cd, it has 4 Te at 2.92 Å, 4 Mg at 3.26 to 3.29 Å and 2 Cd at 3.31 Å. At a charge of 0, it has 4 Te at 3.03 to 3.08 Å, 4 Mg at 3.13 to 3.18 Å and 2 Cd at 3.21 to 3.26 Å.", "No run was made at a negative charge, since the search stops where PBEsol shows no level of the defect's own for more electrons, so such a state isn't ruled out.", "The charge +1 is stable by only 0.10 eV, which is within this method's error, so it may not be stable at all."]}, "run_times": {"this_property": ["Our DFT code, r²SCAN single point, 2 runs (4 atoms): 6 s (64 k-points) and 6 s (256 k-points) on 4 vCPUs (AMD EPYC).", "Our DFT code, r²SCAN single point with band energies, 3 runs (4 atoms): from 4 s (245 k-points, bands at 4 k-points) to 9 s (64 k-points, bands at 66 k-points) on 4 vCPUs, summing to 19 s.", "Our DFT code, HSE06 single point with band energies (4 atoms, 64 k-points, bands at 1 k-point): 11 s on 16 vCPUs (AMD EPYC).", "Our DFT code, r²SCAN DFPT Γ-point phonons, permittivity and Born charges with their ground state (4 atoms, 108 k-points, further k-points of its own for the field's response): 1.9 min on 4 vCPUs (Intel Xeon Platinum 8259CL).", "pydefect, finite-size charge corrections, 9 runs: 2 to 3 s each on 4 vCPUs, summing to 21 s.", "Its runs, timed or not, include those on the perfect crystal, and the semilocal search for the defect's structures."]}}